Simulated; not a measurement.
{"formula": "TaNb2Ga2", "space_group": "P4/mbm", "property": "Bader charges", "method": {"name": "r²SCAN, with Bader's analysis of the density", "program": "our DFT code", "known_error": "In our tests on over 100 crystals, our DFT code's and VASP's mean charges of an element differed by 0.01 e in the median, and by about 0.3 e at most, in perchlorates, where our DFT code's match a calculation with all the electrons."}, "notes": ["A Bader charge is not an oxidation state: in a salt it's usually smaller, and in an alloy it also counts how the atoms share the space.", "Our own script averages the atoms' charges, and gives any maximum of the density on a bond between two like atoms of a non-metal or metalloid to those atoms.", "Electrons between the atoms, as in an electride, count as an atom's unless the density has a maximum there.", "The values leave out spin–orbit coupling."], "values": {"mean_charges_e": {"Ta": 0.46, "Nb": 0.76, "Ga": -0.99}, "mean_basin_volumes_Å3": {"Ta": 18.4, "Nb": 15.8, "Ga": 16.5}}, "structure": {"cell": {"a": 6.884, "c": 3.506}, "sites": [["Ta", "2a", 0, 0, 0], ["Nb", "4h", 0.1756, 0.6756, 0.5], ["Ga", "4g", 0.3744, 0.8744, 0]], "relaxed_in": "r²SCAN", "starting_structure": "a calculated one from the Open Quantum Materials Database"}, "ground_state": {"method": "r²SCAN", "program": "our DFT code", "energy_above_hull_meV_per_atom": 0, "magnetic_order": "none"}, "run_times": {"this_property": ["Our DFT code, r²SCAN single point with Bader charges (10 atoms, 504 k-points): 34 s on 4 vCPUs (AMD EPYC)."]}}